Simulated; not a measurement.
{"material": "amorphous Zr₅₇Ti₃₁Nb₁₂ oxide", "family": "amorphous high-κ oxides", "design": {"base": "Zr", "second": "Ti", "second_percent": 31, "third": "Nb", "third_percent": 12, "fourth": null, "fourth_percent": 0, "nitrogen": 0}, "nominal_atomic_percent": {"Nb": 3.92, "O": 67.32, "Ti": 10.13, "Zr": 18.63}, "method": "One cell of this glass, which learned potentials quenched from the melt and DFT then relaxed. One cell's values scatter about the glass's. Springs kept the hot anions from pairing. So fast a quench leaves more disorder than a real glass has, and the composition may really crystallise or unmix. VASP then calculated the cells in r²SCAN+rVV10 at one k-point, without spin. A cell counts as relaxed if no force is over 0.15 eV/Å. A learned potential proposes how the ions follow a strain or a field, and directions in which it slides are pinned. That can leave one cell's modulus a fifth too high. The moduli are Voigt's averages, an upper bound. Neighbours are counted within 1.32 times the cation's usual distance to its three nearest anions, and their means are over the cations. The mean bond length averages each kind of bond's median. The formation energy is from the elements' crystals and molecules, whose runs had their own cutoff and k-meshes, with no correction. The electrons' responses are plain r²SCAN's. The spectrum is of independent electrons on a finer mesh, with the empty bands raised by HSE06's shift. Tauc's line is fitted where α is 30,000 to 200,000 per cm, and no gap is given where it ends well below the cells' lowest transitions. The index is at 633 nm, from ε∞ in a finite field, with that spectrum's dispersion.", "check_against_measurements": {"summary": "Against measurements on dense films and bulk glasses of oxides and oxynitrides, this method's mean error, and its root-mean-square error in a change, were: density 1% low and 5% (45 cases); Young's modulus 18% low and 21% (29 cases); index 1% high and 3% (34 cases); dielectric constant κ 3% low and 37% (76 cases); Tauc gap 13% low and 23% (31 cases, and 1 with no value). Over amorphous materials of all sorts, they were 1% high and 2% for 50 bond lengths, and 1% high and 13% for 53 coordination numbers. No formation energy or thermal conductivity was compared.", "properties": {"density": {"bar": "met", "least_change_taken_as_resolved": "12%"}, "Young's modulus": {"bar": "missed, with an error in a change of 21% (23% among films), against a bar of 11% and 64% for predicting no change", "least_change_taken_as_resolved": "26%"}, "refractive index": {"bar": "missed, with an error in a change of 4.1% among films, against a bar of 3.5% and 19% for predicting no change", "least_change_taken_as_resolved": "7%"}, "dielectric constant κ": {"bar": "missed, with an error in a change of 37% (45% among films), against a bar of 15% and 90% for predicting no change", "least_change_taken_as_resolved": "57%"}, "Tauc gap": {"bar": "missed, with an error in a change of 23%, against a bar of 9% and 39% for predicting no change", "least_change_taken_as_resolved": "26%"}, "mean bond length": {"bar": "missed, with an error in a change of 2.7% among films, against a bar of 2% and 22% for predicting no change", "least_change_taken_as_resolved": "4%"}, "mean coordination number": {"bar": "missed, with an error in a change of 13% (15% among films), against a bar of 10% and 69% for predicting no change", "least_change_taken_as_resolved": "17%"}}}, "known_limit": "In the comparison with measurements, five of nine films with much La or Zr had a calculated κ of 1.6 to 1.8 times the measured one, though two of LaLuO₃ had a third too little. So a rise in κ that comes from adding either may not be real.", "atoms_in_the_cell": {"Nb": 4, "O": 68, "Ti": 10, "Zr": 19}, "density_g_per_cm3": 4.875, "youngs_modulus_gpa": 117.34, "mean_coordination": 6.0, "mean_bond_length_angstrom": 2.066, "formation_energy_ev_per_atom": -3.434, "static_dielectric_constant": 22.923, "refractive_index": 2.233, "tauc_gap_ev": 4.417, "bulk_modulus_gpa": 111.627, "shear_modulus_gpa": 44.286, "electronic_dielectric_constant": 4.771, "hse06_gap_between_levels_at_gamma_ev": 4.243, "failures": [], "structure_from_the_learned_potential": {"cubic_cell_side_angstrom": 10.762, "positions_angstrom": {"Nb": [[10.618, 7.064, 1.153], [7.377, 9.025, 7.836], [5.331, 10.038, 2.53], [7.735, 1.556, 9.587]], "O": [[0.79, 8.684, 0.825], [2.759, 3.861, 10.184], [7.32, 10.109, 6.335], [10.698, 6.696, 9.885], [5.289, 8.941, 7.342], [9.389, 10.555, 0.973], [4.189, 4.842, 2.408], [2.183, 0.164, 0.096], [4.401, 3.045, 7.69], [8.079, 2.777, 0.439], [3.004, 1.667, 4.427], [0.182, 10.691, 3.244], [9.943, 4.506, 7.086], [6.731, 0.496, 0.009], [3.211, 9.794, 2.719], [1.0, 5.224, 0.994], [3.165, 2.362, 1.899], [0.73, 2.03, 0.76], [5.831, 4.343, 0.5], [5.364, 7.893, 2.287], [4.324, 1.857, 10.228], [0.579, 9.446, 9.011], [8.411, 0.871, 3.783], [6.489, 6.314, 4.89], [6.244, 9.1, 9.481], [8.511, 10.474, 9.132], [6.84, 7.046, 10.748], [1.276, 8.777, 4.721], [8.981, 7.856, 1.243], [3.602, 9.573, 5.365], [4.721, 9.974, 0.731], [5.914, 9.264, 4.316], [8.45, 2.039, 7.621], [0.466, 6.869, 2.928], [9.244, 3.457, 2.683], [6.241, 0.807, 8.274], [1.535, 3.289, 6.769], [2.163, 8.484, 7.344], [3.462, 9.014, 9.595], [7.668, 3.484, 5.588], [1.618, 4.228, 3.746], [9.713, 1.886, 9.776], [7.601, 7.417, 6.972], [10.233, 7.864, 6.944], [5.231, 1.242, 5.854], [3.485, 0.456, 7.898], [4.249, 3.896, 5.168], [8.664, 8.129, 9.289], [1.29, 6.373, 5.623], [6.643, 3.101, 9.029], [6.482, 3.182, 3.284], [9.464, 5.77, 4.944], [3.978, 6.666, 6.562], [6.095, 4.811, 7.001], [0.156, 3.989, 9.46], [2.077, 6.419, 8.708], [7.244, 9.616, 2.147], [0.934, 1.13, 8.576], [5.241, 0.99, 2.986], [9.126, 5.295, 0.687], [6.951, 5.993, 2.33], [3.144, 7.01, 1.04], [10.192, 2.618, 5.263], [3.396, 6.872, 4.06], [1.544, 0.429, 6.171], [8.112, 5.381, 8.655], [8.941, 8.624, 3.902], [4.606, 5.969, 9.604]], "Ti": [[5.406, 10.114, 5.886], [2.739, 7.819, 5.43], [0.573, 7.75, 8.326], [9.213, 10.307, 2.896], [8.402, 6.416, 10.008], [8.713, 2.611, 4.267], [5.072, 5.482, 5.669], [1.861, 10.417, 7.765], [1.429, 5.157, 9.924], [2.624, 2.058, 0.323]], "Zr": [[4.451, 2.922, 3.366], [3.928, 7.463, 8.441], [4.802, 3.836, 9.531], [7.786, 9.324, 0.082], [8.121, 5.419, 6.594], [4.875, 10.74, 9.515], [10.027, 3.38, 0.581], [0.524, 4.488, 5.399], [5.201, 6.297, 0.99], [7.048, 7.651, 3.431], [6.415, 2.54, 6.99], [7.371, 4.119, 1.838], [10.412, 7.561, 4.93], [2.825, 9.023, 0.845], [1.995, 10.646, 4.162], [2.403, 5.695, 2.732], [0.147, 0.225, 10.393], [3.145, 2.08, 6.42], [10.375, 2.658, 7.808]]}}, "structure_relaxed_by_dft": {"cubic_cell_side_angstrom": 10.774, "positions_angstrom": {"Nb": [[10.607, 7.077, 1.16], [7.386, 9.06, 7.866], [5.317, 10.038, 2.538], [7.75, 1.565, 9.607]], "O": [[0.778, 8.697, 0.821], [2.762, 3.858, 10.218], [7.326, 10.115, 6.332], [10.729, 6.713, 9.907], [5.292, 8.988, 7.37], [9.401, 10.567, 0.977], [4.187, 4.856, 2.431], [2.185, 0.153, 0.084], [4.413, 3.054, 7.695], [8.095, 2.798, 0.423], [3.017, 1.668, 4.443], [0.178, 10.692, 3.239], [9.955, 4.512, 7.084], [6.753, 0.498, 0.016], [3.197, 9.793, 2.715], [0.973, 5.21, 1.006], [3.188, 2.356, 1.896], [0.741, 2.031, 0.731], [5.818, 4.336, 0.502], [5.357, 7.899, 2.267], [4.323, 1.848, 10.214], [0.598, 9.446, 9.015], [8.42, 0.876, 3.78], [6.524, 6.316, 4.911], [6.27, 9.105, 9.506], [8.546, 10.487, 9.141], [6.843, 7.025, 10.763], [1.263, 8.816, 4.76], [8.97, 7.869, 1.299], [3.598, 9.601, 5.376], [4.713, 10.02, 0.739], [5.9, 9.234, 4.315], [8.463, 2.055, 7.638], [0.445, 6.885, 2.933], [9.251, 3.466, 2.668], [6.275, 0.783, 8.29], [1.528, 3.288, 6.771], [2.182, 8.49, 7.359], [3.498, 8.989, 9.617], [7.673, 3.496, 5.591], [1.627, 4.232, 3.761], [9.729, 1.895, 9.787], [7.604, 7.437, 7.025], [10.246, 7.86, 6.965], [5.241, 1.238, 5.886], [3.47, 0.457, 7.921], [4.284, 3.894, 5.19], [8.68, 8.142, 9.329], [1.302, 6.394, 5.624], [6.644, 3.09, 9.043], [6.483, 3.181, 3.262], [9.488, 5.792, 4.949], [4.017, 6.708, 6.518], [6.12, 4.823, 7.039], [0.173, 4.004, 9.47], [2.086, 6.414, 8.708], [7.234, 9.622, 2.147], [0.921, 1.113, 8.581], [5.236, 0.962, 3.054], [9.134, 5.322, 0.688], [6.939, 5.99, 2.354], [3.12, 6.997, 1.014], [10.198, 2.643, 5.224], [3.333, 6.954, 3.986], [1.534, 0.456, 6.171], [8.139, 5.369, 8.666], [8.94, 8.648, 3.921], [4.602, 5.967, 9.605]], "Ti": [[5.42, 10.117, 5.885], [2.747, 7.827, 5.409], [0.593, 7.752, 8.339], [9.223, 10.319, 2.899], [8.396, 6.415, 10.018], [8.712, 2.624, 4.256], [5.122, 5.473, 5.696], [1.858, 10.423, 7.745], [1.446, 5.169, 9.949], [2.642, 2.047, 0.321]], "Zr": [[4.459, 2.915, 3.383], [3.934, 7.456, 8.428], [4.808, 3.835, 9.54], [7.815, 9.341, 0.093], [8.141, 5.441, 6.603], [4.888, 10.735, 9.521], [10.051, 3.388, 0.588], [0.519, 4.504, 5.407], [5.185, 6.296, 0.994], [7.061, 7.667, 3.415], [6.434, 2.531, 6.999], [7.372, 4.134, 1.822], [10.424, 7.593, 4.941], [2.815, 9.031, 0.834], [1.996, 10.665, 4.163], [2.383, 5.687, 2.706], [0.149, 0.221, 10.387], [3.154, 2.084, 6.434], [10.394, 2.669, 7.83]]}}, "run_times": ["melt and quench on the learned potential PET-MAD-S 1.6 (with VASP's single points, to correct its pressure), 6 runs (98 to 101 atoms): 2,996 to 5,809 s each on 4 vCPUs (AMD EPYC, Intel Xeon).", "r²SCAN+rVV10 relaxation in VASP, 6 runs (98 to 101 atoms): 485 to 1,724 s each on 16 vCPUs (AMD EPYC, Intel Xeon).", "r²SCAN response to a field in VASP, 4 runs (98 to 101 atoms): 1,988 to 2,837 s each on 16 vCPUs (AMD EPYC).", "r²SCAN+rVV10 force constants in VASP, 4 runs (98 to 101 atoms): 619 to 797 s each on 16 vCPUs (AMD EPYC).", "r²SCAN+rVV10 elastic constants in VASP, 5 runs (98 to 101 atoms): 817 to 2,088 s each on 16 vCPUs (AMD EPYC, Intel Xeon).", "HSE06 levels in VASP, 4 runs (98 to 101 atoms): 254 to 432 s each on 16 vCPUs (AMD EPYC, Intel Xeon).", "r²SCAN optical spectrum in VASP, 4 runs (98 to 101 atoms): 514 to 1,317 s each on 16 vCPUs (AMD EPYC).", "r²SCAN+rVV10 elastic constants in VASP, with no result: 1,361 s on 16 vCPUs (AMD EPYC)."]}